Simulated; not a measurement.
{"material": "amorphous SiO₂/largely crystalline HfO₂ with an oxide layer of 75% Sc and 25% Y", "family": "dipole layers between amorphous silica and largely crystalline hafnia", "design": {"dopant": "Y", "codopant": "Sc", "share": 75}, "added_cations_1e14_per_cm2": {"Sc": 5.44, "Y": 1.81}, "method": "Learned potentials made this structure. NEP89 quenched the two films, and PET-MAD relaxed them, and then, with every mass set to 25 u, melted the middle of the stack at 5000 K, held it at 3200 K for 4.5 ps, cooled it to 1400 K in 9 ps and then to 100 K, and relaxed it. r²SCAN at 500 eV (PAW, Γ point, dipole correction) then relaxed it for up to 12 steps, towards 0.12 eV/Å. Atoms tagged 0 stayed where the potentials put them, and those tagged 2 moved as one body. The undoped stacks' and crystalline oxides' values were calculated beforehand in the DFT code, with the same PAW files. A threshold shift is the vacuum step of a blank, which is the same stack with a layer of HfO₂, less this stack's.", "check_against_measurements": "This method missed its check: for six elements, differences between mean shifts were 0.32 V off, where 0.25 was allowed and predicting no change gives 0.44. That supports a large change's direction, and not its size. The other quantities are unchecked. Measured with Sc alone, in other stacks: −0.05 V for a whole film of its oxide, with fixed charge taken out (Adachi et al., ECS Transactions 11(4), 157, 2007). Measured with Y alone, in other stacks: −0.14 V for 0.1 nm of its oxide, and −0.22 V for 0.7 nm (Zheng et al., IEEE Transactions on Electron Devices, 2022).", "limits": "There is no silicon channel, gate metal or fixed charge, and the layer was put at the interface by hand. The potentials have no explicit long-range electrostatics. PET-MAD's energies favour large dipoles more than r²SCAN's do, so it probably exaggerates differences between layers. The slab's free faces can set its gap. The melt's height is fixed by an assumed volume for each oxide, which the added thickness mostly repeats.", "note": "This is one small glass. Its step scatters from glass to glass by 0.6 to 1.2 V, depending on the layer, so only the mean of many is a prediction. A state's shares are as the DFT code divides it among the atoms, and another division would give other shares.", "zero_of_the_shifts": "The blank only adds HfO₂ to HfO₂, which should shift nothing, yet its vacuum step lies 0.26 ± 0.05 V from that of the stack with no layer, for an unknown cause. So the zero of these shifts is unsure by about that much, and those from the blank were mostly more negative than the measured ones. This layer's mean shift is negative from the blank and positive from the stack with no layer, so the calculation doesn't show which way it moves a threshold.", "threshold_shift_of_all_cells_V": {"mean": -0.136, "standard_error": 0.066, "cells": 128, "mean_from_the_stack_with_no_layer": 0.129}, "r2SCAN": {"vacuum_step_hafnia_less_silica_eV": -0.901, "slab_gap_eV": 3.879, "highest_filled_state_shares": {"Si": 0.0, "O": 0.96, "Hf": 0.04, "Y": 0.0, "Sc": 0.0}, "lowest_empty_state_shares": {"Si": 0.0, "O": 0.41, "Hf": 0.56, "Y": 0.0, "Sc": 0.03}, "threshold_shift_V": -1.5, "largest_force_left_eV_per_angstrom": 0.04, "dopants": {"Sc": {"effective_coordination_number": 5.63, "oxygen_bond_angstrom": 2.121, "share_of_its_oxygens_on_Si": 0.3, "share_of_its_oxygens_on_Hf": 0.74}, "Y": {"effective_coordination_number": 5.46, "oxygen_bond_angstrom": 2.262, "share_of_its_oxygens_on_Si": 0.33, "share_of_its_oxygens_on_Hf": 0.67}}, "Si_O_Si_bridges": 41, "oxygens_on_one_Si": 14, "O_O_bonds": 0}, "structure_from_the_learned_potentials": {"cell_angstrom": [10.5, 10.5, 29.0], "elements": "Si O O O O O Si Si Si O O Si O O O O Si O Si O O Si Si O O O Si O O Si O O Si Si O Si O Si O O Si Si Si O O O O O Si O O O O O O O O O Si O O O Si O Si O Si O O O Si O Hf Hf Hf O O O O O O O O O O O O Hf Hf Hf O O Hf Hf Hf O Hf Hf O Hf Hf O O O O O Hf O O O Hf Hf O Hf O O O Hf O Hf O O O O O O O O Hf O O O O O O Hf Hf Hf O Hf O O O O Y O O O O O O Sc O O Sc O O Y O Sc O Sc Sc Sc", "tags": "11100010111010010101100000010100011110001100100101010010101101101001010122221122211221111112112221212121112211112111221221111222221221212221112211111111111111111111", "positions_angstrom": [[9.895, 5.818, 11.365], [9.103, 5.254, 9.989], [5.603, 9.448, 10.623], [1.648, 9.165, 5.744], [3.771, 7.743, 5.367], [7.476, 1.032, 6.008], [4.258, 4.308, 12.397], [8.667, 5.42, 8.421], [5.693, 7.739, 18.282], [3.683, 4.136, 13.875], [6.646, 4.194, 10.461], [5.131, 8.196, 6.154], [1.063, 1.403, 12.711], [7.151, 5.95, 8.301], [3.136, 3.356, 7.31], [8.758, 9.939, 15.445], [9.757, 3.975, 6.398], [9.461, 7.712, 14.162], [4.71, 3.02, 7.282], [5.62, 5.222, 12.584], [2.156, 4.398, 9.393], [0.182, 9.459, 6.36], [2.316, 7.725, 6.063], [6.136, 0.165, 8.03], [9.752, 8.157, 6.023], [8.655, 4.036, 7.587], [6.038, 0.501, 6.47], [0.003, 0.506, 10.352], [9.465, 2.635, 5.593], [2.314, 5.696, 10.371], [4.958, 1.707, 6.344], [1.26, 6.576, 5.644], [10.224, 6.617, 6.208], [3.275, 8.398, 14.395], [6.543, 1.61, 15.086], [5.754, 2.842, 10.288], [10.177, 9.74, 12.673], [5.891, 5.716, 7.312], [1.317, 1.88, 8.611], [0.708, 3.971, 7.115], [6.491, 10.46, 9.598], [6.869, 5.428, 11.518], [0.189, 0.71, 8.77], [9.818, 6.382, 7.78], [7.671, 8.933, 12.46], [0.458, 9.828, 7.936], [9.933, 0.17, 5.645], [6.53, 1.405, 10.38], [9.016, 1.282, 6.361], [0.084, 5.245, 12.823], [6.062, 6.858, 6.138], [8.892, 1.44, 12.325], [9.345, 1.273, 7.982], [4.539, 5.926, 8.203], [3.256, 6.998, 9.984], [2.402, 7.455, 7.673], [9.454, 7.41, 11.503], [9.585, 5.311, 5.47], [10.28, 0.755, 11.953], [2.998, 5.145, 11.766], [4.741, 8.423, 7.724], [4.488, 7.449, 13.957], [9.279, 8.422, 12.698], [5.104, 2.772, 8.826], [6.954, 8.544, 10.981], [5.697, 9.625, 5.647], [1.774, 3.389, 8.18], [0.851, 6.188, 10.657], [5.662, 4.224, 6.712], [6.263, 9.515, 15.123], [3.788, 7.325, 8.48], [7.792, 9.436, 9.838], [4.281, 4.504, 23.194], [7.781, 9.756, 23.212], [6.03, 1.84, 22.097], [7.781, 0.724, 21.819], [9.408, 7.588, 17.204], [1.89, 9.561, 19.341], [6.032, 8.462, 23.581], [4.282, 3.251, 21.609], [7.784, 8.506, 21.626], [7.281, 6.593, 14.609], [8.272, 5.297, 12.311], [6.028, 5.651, 23.626], [6.027, 0.405, 23.633], [9.347, 2.273, 15.567], [8.119, 1.623, 17.75], [2.019, 0.74, 14.319], [3.264, 9.13, 17.909], [5.406, 6.11, 15.124], [6.314, 7.026, 16.904], [4.281, 0.724, 21.812], [0.149, 3.712, 16.455], [0.494, 4.955, 19.953], [4.28, 9.758, 23.209], [0.78, 0.725, 21.812], [0.78, 4.505, 23.199], [7.867, 2.704, 19.455], [4.283, 8.503, 21.625], [5.143, 0.384, 16.124], [7.779, 4.504, 23.197], [3.629, 3.874, 18.095], [2.53, 0.408, 23.63], [9.218, 4.299, 19.434], [5.46, 9.323, 17.928], [1.652, 7.796, 17.371], [2.532, 7.094, 22.106], [9.527, 3.212, 23.572], [9.618, 1.724, 20.052], [2.482, 1.89, 19.966], [4.271, 2.215, 18.959], [0.401, 8.141, 18.933], [9.534, 8.464, 23.582], [9.722, 0.613, 16.7], [0.566, 1.963, 17.678], [7.005, 4.032, 18.213], [7.781, 5.979, 21.814], [9.53, 1.842, 22.101], [5.383, 2.172, 17.17], [9.532, 7.095, 22.107], [2.532, 5.652, 23.627], [0.897, 10.35, 15.677], [4.125, 7.316, 18.45], [10.09, 9.972, 18.437], [1.891, 6.514, 19.715], [2.532, 3.212, 23.564], [0.776, 3.252, 21.615], [9.532, 0.407, 23.633], [2.531, 1.841, 22.095], [7.78, 3.252, 21.612], [3.603, 9.126, 15.884], [9.53, 5.652, 23.627], [0.782, 5.977, 21.813], [5.848, 4.208, 15.485], [0.781, 8.502, 21.625], [7.279, 3.024, 16.391], [0.78, 9.759, 23.208], [6.031, 7.094, 22.105], [6.029, 3.21, 23.566], [0.82, 0.906, 19.382], [6.024, 1.97, 19.95], [8.68, 4.616, 16.199], [4.282, 5.977, 21.808], [2.531, 8.464, 23.579], [7.706, 0.444, 13.811], [6.698, 6.952, 10.913], [0.989, 4.743, 18.032], [1.97, 7.4, 14.434], [4.641, 3.003, 11.493], [2.893, 9.689, 13.503], [1.697, 3.417, 15.289], [9.005, 5.586, 14.287], [3.62, 0.601, 17.848], [0.329, 5.656, 15.424], [0.418, 7.738, 15.719], [3.721, 1.451, 15.128], [6.592, 7.162, 19.465], [8.142, 5.951, 18.345], [9.759, 6.737, 19.888], [1.8, 5.244, 14.06], [3.603, 5.61, 16.073], [7.688, 8.25, 15.697], [3.939, 3.456, 15.924], [2.852, 5.749, 17.956]]}, "structure_after_r2SCAN": {"cell_angstrom": [10.5, 10.5, 29.0], "elements": "Si O O O O O Si Si Si O O Si O O O O Si O Si O O Si Si O O O Si O O Si O O Si Si O Si O Si O O Si Si Si O O O O O Si O O O O O O O O O Si O O O Si O Si O Si O O O Si O Hf Hf Hf O O O O O O O O O O O O Hf Hf Hf O O Hf Hf Hf O Hf Hf O Hf Hf O O O O O Hf O O O Hf Hf O Hf O O O Hf O Hf O O O O O O O O Hf O O O O O O Hf Hf Hf O Hf O O O O Y O O O O O O Sc O O Sc O O Y O Sc O Sc Sc Sc", "tags": "11100010111010010101100000010100011110001100100101010010101101101001010122221122211221111112112221212121112211112111221221111222221221212221112211111111111111111111", "positions_angstrom": [[9.953, 5.947, 11.177], [9.103, 5.198, 9.982], [5.366, 9.299, 10.494], [1.648, 9.165, 5.744], [3.771, 7.743, 5.367], [7.476, 1.032, 6.008], [3.894, 4.199, 12.317], [8.667, 5.42, 8.421], [5.17, 7.689, 18.06], [3.223, 3.931, 13.718], [6.452, 4.093, 10.527], [5.131, 8.196, 6.154], [0.641, 1.458, 12.682], [7.151, 5.95, 8.301], [3.136, 3.356, 7.31], [8.27, 9.946, 15.126], [9.757, 3.975, 6.398], [9.084, 7.674, 14.022], [4.71, 3.02, 7.282], [5.21, 5.158, 12.573], [2.061, 4.484, 9.336], [0.182, 9.459, 6.36], [2.316, 7.725, 6.063], [6.136, 0.165, 8.03], [9.752, 8.157, 6.023], [8.655, 4.036, 7.587], [6.038, 0.501, 6.47], [-0.116, 0.501, 10.314], [9.465, 2.635, 5.593], [2.241, 5.796, 10.287], [4.958, 1.707, 6.344], [1.26, 6.576, 5.644], [10.224, 6.617, 6.208], [2.804, 8.422, 14.21], [6.03, 1.605, 14.865], [5.579, 2.748, 10.334], [9.943, 9.661, 12.515], [5.891, 5.716, 7.312], [1.317, 1.88, 8.611], [0.708, 3.971, 7.115], [6.324, 10.364, 9.597], [6.555, 5.312, 11.605], [0.189, 0.71, 8.77], [9.818, 6.382, 7.78], [7.368, 8.843, 12.371], [0.458, 9.828, 7.936], [9.933, 0.17, 5.645], [6.253, 1.258, 10.477], [9.016, 1.282, 6.361], [-0.115, 5.324, 12.619], [6.062, 6.858, 6.138], [8.512, 1.282, 12.16], [9.345, 1.273, 7.982], [4.539, 5.926, 8.203], [3.282, 7.031, 9.986], [2.402, 7.455, 7.673], [9.154, 7.358, 11.389], [9.585, 5.311, 5.47], [9.96, 0.704, 11.876], [2.742, 5.153, 11.685], [4.741, 8.423, 7.724], [4.003, 7.456, 13.762], [8.984, 8.398, 12.582], [5.104, 2.772, 8.826], [6.7, 8.393, 10.905], [5.697, 9.625, 5.647], [1.774, 3.389, 8.18], [0.819, 6.466, 10.472], [5.662, 4.224, 6.712], [5.771, 9.5, 14.94], [3.788, 7.325, 8.48], [7.595, 9.307, 9.822], [3.675, 4.412, 22.903], [7.175, 9.664, 22.922], [5.424, 1.747, 21.807], [7.175, 0.632, 21.529], [8.831, 7.556, 16.892], [1.384, 9.539, 19.178], [5.426, 8.37, 23.291], [3.676, 3.159, 21.318], [7.178, 8.414, 21.336], [6.842, 6.599, 14.431], [7.838, 5.048, 12.47], [5.422, 5.559, 23.336], [5.421, 0.313, 23.343], [8.862, 2.248, 15.365], [7.538, 1.521, 17.481], [1.549, 0.727, 14.262], [2.756, 9.112, 17.736], [4.973, 6.106, 14.88], [5.786, 7.012, 16.67], [3.675, 0.631, 21.521], [-0.32, 3.652, 16.247], [-0.057, 4.862, 19.691], [3.674, 9.666, 22.918], [0.174, 0.633, 21.522], [0.174, 4.413, 22.909], [7.292, 2.627, 19.184], [3.677, 8.411, 21.335], [4.68, 0.344, 15.984], [7.173, 4.412, 22.907], [3.13, 3.885, 17.858], [1.925, 0.316, 23.339], [8.701, 4.199, 19.145], [4.958, 9.286, 17.758], [1.147, 7.768, 17.228], [1.926, 7.002, 21.816], [8.921, 3.12, 23.282], [9.023, 1.63, 19.774], [1.891, 1.877, 19.694], [3.712, 2.211, 18.748], [-0.068, 8.101, 18.817], [8.928, 8.372, 23.292], [9.166, 0.565, 16.471], [0.023, 1.895, 17.448], [6.48, 3.982, 17.966], [7.175, 5.887, 21.523], [8.924, 1.75, 21.811], [4.87, 2.164, 16.974], [8.926, 7.003, 21.817], [1.926, 5.56, 23.336], [0.396, 10.208, 15.536], [3.603, 7.266, 18.198], [9.58, 9.89, 18.192], [1.355, 6.482, 19.507], [1.926, 3.12, 23.274], [0.17, 3.16, 21.325], [8.926, 0.315, 23.343], [1.925, 1.749, 21.805], [7.174, 3.16, 21.322], [3.111, 9.117, 15.715], [8.924, 5.56, 23.337], [0.176, 5.885, 21.522], [5.35, 4.217, 15.333], [0.175, 8.41, 21.335], [6.79, 3.006, 16.142], [0.175, 9.667, 22.918], [5.425, 7.002, 21.815], [5.424, 3.118, 23.276], [0.251, 0.844, 19.143], [5.457, 1.891, 19.687], [8.207, 4.596, 16.009], [3.676, 5.885, 21.518], [1.925, 8.372, 23.289], [7.117, 0.418, 13.548], [6.447, 6.805, 10.907], [0.52, 4.677, 17.82], [1.494, 7.442, 14.272], [4.353, 2.921, 11.414], [2.442, 9.733, 13.339], [1.251, 3.28, 15.151], [8.628, 5.597, 14.168], [3.118, 0.57, 17.669], [-0.054, 5.599, 15.293], [-0.032, 7.833, 15.568], [3.273, 1.392, 14.991], [6.044, 7.06, 19.23], [7.622, 5.894, 18.062], [9.206, 6.659, 19.609], [1.495, 5.266, 14.049], [3.026, 5.572, 15.744], [7.239, 8.238, 15.502], [3.481, 3.384, 15.751], [2.321, 5.733, 17.678]]}, "run_times": ["melt and quench of 2 cells with the learned potential PET-MAD, 64 runs (164 atoms): 3,015 to 5,520 s each on 4 vCPUs (AMD EPYC, Intel Xeon).", "r²SCAN relaxation, 128 runs (164 atoms): 101 to 997 s each on 16 vCPUs (AMD EPYC, Intel Xeon).", "HSE06 single point, 4 runs (164 atoms): 421 to 898 s each on 16 vCPUs (AMD EPYC, Intel Xeon)."]}